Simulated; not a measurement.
{"formula": "BaZnAs2", "space_group": "Cmcm", "property": "plasma frequency and Fermi velocity", "method": {"name": "r²SCAN+rVV10", "program": "The DFT code and BoltzTraP2 26.3.1", "known_error": "In our tests on 28 metals, its plasma frequencies missed the measured ones by 13% in the median and were mostly too high, most of all in the magnets Fe and FeSn, at 1.7 and 2.6 times the measured."}, "notes": ["BoltzTraP2 interpolated the bands from 484 irreducible k-points. The sums over the Fermi surface are at 300 K, without spin–orbit coupling. The plasma frequency is Drude's, unscreened. All electrons are taken to have one mean free path λ, which isn't calculated. Correlations that make electrons heavier are left out."], "caution": "The crystal's structure or ground state is in some doubt; see the notes after the results.", "structure": {"cell": {"a": 4.824, "b": 16.587, "c": 4.816}, "sites": [["Ba", "4c", 0, 0.1047, 0.25], ["Zn", "4c", 0, 0.3159, 0.25], ["As", "4c", 0, 0.4678, 0.25], ["As", "4c", 0, 0.7488, 0.25]], "relaxed_in": "r²SCAN+rVV10", "starting_structure": "a calculated one from the Open Quantum Materials Database"}, "values": {"plasma_frequency_eV": 4.81, "rms_fermi_velocity_1e5_m_per_s": 9.63, "resistivity_times_mean_free_path_1e-16_ohm_m2": 22.1, "lowest_plasma_frequency_eV": 0.82, "highest_plasma_frequency_eV": 6.75, "resistivity_times_mean_free_path_along_best_axis_1e-16_ohm_m2": 11.6, "resistivity_times_mean_free_path_along_worst_axis_1e-16_ohm_m2": 364}, "ground_state": {"method": "r²SCAN+rVV10", "program": "dft", "energy_above_hull_meV_per_atom": 89, "magnetic_order": "none"}, "notes_on_the_results": {"notes": ["The plasma frequency is 6.75 eV along c, 4.80 along a and 0.82 along b, with a root mean square of 4.81. On their own k-mesh, these sums have 0.23 states per eV and atom at the Fermi level.", "The resistivity times λ is 11.6 × 10⁻¹⁶ Ω m² along c, 21.3 along a and 364 along b, with a harmonic mean of 22.1.", "The remaining notes are on the crystal's structure and ground state.", "Another structure of this formula, one built by analogy with a form of BaZnBi₂, in space group I4/mmm, lies 30 meV per atom below the crystal."]}, "run_times": {"this_property": ["r²SCAN+rVV10 single point with band energies, 5 runs (8 atoms, 224 k-points): from 5 s (bands at 84 k-points) to 27 s (bands at 484 k-points) on 16 vCPUs, summing to 85 s.", "BoltzTraP2, band interpolation and Boltzmann transport, 3 runs (8 atoms, 4 bands): from 6 s (84 irreducible k-points) to 7 s (484 irreducible k-points) on 4 vCPUs (AMD EPYC), summing to 19 s.", "Together these used 24 vCPU-minutes."]}}